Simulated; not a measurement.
{"material": "Al₀.₆₂₅Ga₀.₃₇₅As₀.₅P₀.₃₇₅Sb₀.₁₂₅/ZnS₀.₃₁₂₅Se₀.₅₆₂₅Te₀.₁₂₅ on GaAs(110)", "family": "junctions between semiconductors of different families", "design": {"substrate": "GaAs", "face": "110", "first": "Al0.625Ga0.375As0.5P0.375Sb0.125", "second": "ZnS0.3125Se0.5625Te0.125"}, "junction": "Al₀.₆₂₅Ga₀.₃₇₅As₀.₅P₀.₃₇₅Sb₀.₁₂₅/ZnS₀.₃₁₂₅Se₀.₅₆₂₅Te₀.₁₂₅ on GaAs(110)", "substrate": "GaAs", "face": "110", "method": "VASP. Each layer is strained to the substrate's lattice and relaxed in r²SCAN+rVV10. Its band edges are HSE06's, plus the shift that spin–orbit coupling gives the valence edge in r²SCAN. A superlattice of the two, relaxed in r²SCAN, lines them up. An alloy's conduction edge is the centre of its lowest unfolded valley. Its valence edge comes from the centre of its cell's three top levels, split again by the standard three-band formula, with its parents' calculated splitting under this strain and the cell's own strength of spin–orbit coupling.", "check_against_measurements": {"summary": "Against 14 measured junctions between families, the barrier for holes missed by 0.38 eV on average and by up to 0.75. Ten have germanium or its tin alloy as one side, six of them from one laboratory, and all ten steps came out too large in size. Only two join a III–V to a II–VI, and both came out about 0.2 eV too small. The other two, with silicon and copper chloride, came out 0.6 eV too small, and silicon-rich layers were left out of these rules after that was seen. Ten were measured on (001), where the offset depends on the interface's make-up, and all were calculated on (110). Barriers for electrons missed by 0.34 on average, their changes were no better than predicting none, and the gaps weren't scored.", "properties": {"barrier for holes": {"bar": "missed, with values 0.38 eV off on average against a bar of 0.34, though its error in a change is 0.17 where predicting no change has 0.49", "least_change_taken_as_resolved": "0.65 eV"}}, "failed": {"barrier for electrons": "an error in a change of 0.34 eV, against a bar of 0.17 and 0.33 for predicting no change"}}, "limits": "The atoms are at rest and the interfaces abrupt. Each layer is taken as coherent and uniform, whether or not it could be grown so. This method's gaps are mostly too small, by up to about 0.3 eV in cubic III–V compounds, 0.5 in cubic II–VI ones and 0.9 in ZnO, so it can close a narrow gap that is really open. Real interfaces between families mix and dope each other, which is left out. Against the centre of the top levels in cells of 256 atoms, in r²SCAN without spin–orbit coupling, an alloy's valence edge was mostly within 0.04 eV, but up to 0.12 too low in alloys of very unlike anions, whose highest, partly localised level lay up to 0.18 above it. The small cell also mixes the valleys, so the conduction edge can lie 0.3 eV above the cell's lowest level, and is then uncertain by about 0.1.", "definition": "A barrier is the step in energy that a carrier meets in passing from the first layer into the second, as the mean of the superlattice's two interfaces. For electrons it is the second layer's conduction edge less the first's, and for holes the first layer's valence edge less the second's.", "barriers_eV": {"HSE06": {"electrons": -0.212, "holes": 0.592}, "HSE06 with spin–orbit coupling": {"electrons": -0.212, "holes": 0.559}}, "alignment_as_calculated": "of type II, with electrons in the second layer and holes in the first, whose edges lie 1.55 eV apart, though its smaller barrier is near enough to zero for the method's error to change the type", "first_layer": {"material": "Al0.625Ga0.375As0.5P0.375Sb0.125", "cell": "one special quasirandom structure of 32 atoms", "unstrained_a_by_Vegards_law_A": 5.643, "mean_strain_in_plane_percent": 0.14, "strain_along_growth_axis_percent": -0.06, "mean_tensile_stress_in_plane_GPa": 0.3, "mean_bond_lengths_A": {"Al–As": 2.451, "Al–P": 2.394, "Al–Sb": 2.594, "Ga–As": 2.46, "Ga–P": 2.387, "Ga–Sb": 2.574}, "band_gap_eV": {"HSE06": 1.872, "HSE06 with spin–orbit coupling": 1.767}, "HSE06_valleys_above_conduction_edge_eV": {"X": [0.03, 0.03, 0.0], "Δ": [0.1, 0.1, 0.09], "L": [0.48, 0.47, 0.5, 0.5], "Γ": [0.53]}, "splitting_of_top_two_valence_bands_from_its_parents_under_this_strain_eV": 0.011, "small_cells_own_highest_level_above_the_valence_edge_eV": 0.044, "structure_before_relaxing": {"cell_A": [[7.992, 0.0, 0.0], [0.0, 11.302, 0.0], [0.0, 0.0, 7.974]], "symbols": ["Al", "Sb", "Al", "As", "Ga", "P", "Ga", "As", "Al", "P", "Al", "P", "Al", "Sb", "Al", "As", "Al", "As", "Ga", "P", "Ga", "As", "Ga", "As", "Al", "As", "Al", "P", "Al", "As", "Ga", "P"], "positions_A": [[0.0, 0.0, 0.997], [0.0, 1.413, 2.99], [1.998, 2.826, 2.99], [1.998, 4.238, 0.997], [0.0, 0.0, 4.984], [0.0, 1.413, 6.977], [1.998, 2.826, 6.977], [1.998, 4.238, 4.984], [0.0, 5.651, 0.997], [0.0, 7.064, 2.99], [1.998, 8.476, 2.99], [1.998, 9.889, 0.997], [0.0, 5.651, 4.984], [0.0, 7.064, 6.977], [1.998, 8.476, 6.977], [1.998, 9.889, 4.984], [3.996, 0.0, 0.997], [3.996, 1.413, 2.99], [5.994, 2.826, 2.99], [5.994, 4.238, 0.997], [3.996, 0.0, 4.984], [3.996, 1.413, 6.977], [5.994, 2.826, 6.977], [5.994, 4.238, 4.984], [3.996, 5.651, 0.997], [3.996, 7.064, 2.99], [5.994, 8.476, 2.99], [5.994, 9.889, 0.997], [3.996, 5.651, 4.984], [3.996, 7.064, 6.977], [5.994, 8.476, 6.977], [5.994, 9.889, 4.984]]}, "structure_after_relaxing": {"cell_A": [[7.992, 0.0, 0.0], [0.0, 11.302, 0.0], [0.0, 0.0, 7.976]], "symbols": ["Al", "Sb", "Al", "As", "Ga", "P", "Ga", "As", "Al", "P", "Al", "P", "Al", "Sb", "Al", "As", "Al", "As", "Ga", "P", "Ga", "As", "Ga", "As", "Al", "As", "Al", "P", "Al", "As", "Ga", "P"], "positions_A": [[-0.007, -0.117, 0.864], [-0.013, 1.392, 2.979], [2.112, 2.868, 2.995], [2.013, 4.245, 0.99], [-0.057, -0.054, 5.114], [-0.018, 1.384, 7.001], [1.95, 2.765, 6.981], [2.017, 4.244, 4.996], [-0.058, 5.581, 1.13], [-0.017, 7.093, 2.969], [1.955, 8.472, 2.943], [2.016, 9.898, 1.008], [-0.003, 5.629, 4.838], [-0.012, 7.083, 6.986], [2.107, 8.572, 7.032], [2.012, 9.894, 4.981], [4.004, -0.063, 1.006], [4.009, 1.382, 2.969], [5.893, 2.896, 2.947], [5.974, 4.233, 0.997], [4.049, -0.009, 4.968], [4.009, 1.388, 6.992], [6.037, 2.812, 7.024], [5.976, 4.241, 4.988], [4.049, 5.638, 0.984], [4.01, 7.09, 2.979], [6.033, 8.521, 2.99], [5.978, 9.889, 0.996], [4.0, 5.689, 5.003], [4.008, 7.085, 6.997], [5.899, 8.597, 6.976], [5.977, 9.892, 4.988]]}}, "second_layer": {"material": "ZnS0.3125Se0.5625Te0.125", "cell": "one special quasirandom structure of 32 atoms", "unstrained_a_by_Vegards_law_A": 5.616, "mean_strain_in_plane_percent": 0.62, "strain_along_growth_axis_percent": -0.39, "mean_tensile_stress_in_plane_GPa": 0.8, "mean_bond_lengths_A": {"Zn–S": 2.366, "Zn–Se": 2.452, "Zn–Te": 2.575}, "band_gap_eV": {"HSE06": 2.252, "HSE06 with spin–orbit coupling": 2.113}, "HSE06_valleys_above_conduction_edge_eV": {"Γ": [0.0], "L": [1.15, 1.17, 1.24, 1.24], "X": [1.33, 1.33, 1.35], "Δ": [1.45, 1.45, 1.47]}, "splitting_of_top_two_valence_bands_from_its_parents_under_this_strain_eV": 0.044, "small_cells_own_highest_level_above_the_valence_edge_eV": 0.072, "structure_before_relaxing": {"cell_A": [[7.992, 0.0, 0.0], [0.0, 11.302, 0.0], [0.0, 0.0, 7.913]], "symbols": ["Zn", "Se", "Zn", "S", "Zn", "Se", "Zn", "Se", "Zn", "S", "Zn", "Se", "Zn", "Se", "Zn", "Se", "Zn", "S", "Zn", "S", "Zn", "Se", "Zn", "S", "Zn", "Te", "Zn", "Te", "Zn", "Se", "Zn", "Se"], "positions_A": [[0.0, 0.0, 0.989], [0.0, 1.413, 2.967], [1.998, 2.826, 2.967], [1.998, 4.238, 0.989], [0.0, 0.0, 4.945], [0.0, 1.413, 6.924], [1.998, 2.826, 6.924], [1.998, 4.238, 4.945], [0.0, 5.651, 0.989], [0.0, 7.064, 2.967], [1.998, 8.476, 2.967], [1.998, 9.889, 0.989], [0.0, 5.651, 4.945], [0.0, 7.064, 6.924], [1.998, 8.476, 6.924], [1.998, 9.889, 4.945], [3.996, 0.0, 0.989], [3.996, 1.413, 2.967], [5.994, 2.826, 2.967], [5.994, 4.238, 0.989], [3.996, 0.0, 4.945], [3.996, 1.413, 6.924], [5.994, 2.826, 6.924], [5.994, 4.238, 4.945], [3.996, 5.651, 0.989], [3.996, 7.064, 2.967], [5.994, 8.476, 2.967], [5.994, 9.889, 0.989], [3.996, 5.651, 4.945], [3.996, 7.064, 6.924], [5.994, 8.476, 6.924], [5.994, 9.889, 4.945]]}, "structure_after_relaxing": {"cell_A": [[7.992, 0.0, 0.0], [0.0, 11.302, 0.0], [0.0, 0.0, 7.911]], "symbols": ["Zn", "Se", "Zn", "S", "Zn", "Se", "Zn", "Se", "Zn", "S", "Zn", "Se", "Zn", "Se", "Zn", "Se", "Zn", "S", "Zn", "S", "Zn", "Se", "Zn", "S", "Zn", "Te", "Zn", "Te", "Zn", "Se", "Zn", "Se"], "positions_A": [[0.081, 0.118, 0.983], [0.005, 1.506, 2.978], [2.061, 2.851, 2.917], [1.977, 4.22, 0.997], [0.0, 0.049, 4.95], [-0.003, 1.498, 6.911], [1.978, 2.89, 6.98], [1.98, 4.212, 4.941], [-0.007, 5.575, 1.048], [0.015, 6.976, 2.971], [1.847, 8.468, 2.969], [1.991, 9.92, 0.99], [-0.044, 5.599, 4.882], [0.006, 6.984, 6.917], [1.993, 8.456, 6.915], [1.986, 9.924, 4.939], [3.917, 0.147, 1.061], [3.994, 1.508, 2.974], [5.94, 2.879, 2.961], [6.013, 4.213, 0.995], [3.987, 0.081, 4.87], [3.993, 1.497, 6.912], [6.01, 2.926, 6.926], [6.021, 4.206, 4.937], [4.0, 5.449, 0.912], [3.988, 7.0, 2.969], [6.156, 8.393, 3.05], [5.999, 9.919, 0.991], [4.056, 5.475, 5.026], [3.979, 6.983, 6.922], [5.984, 8.379, 6.838], [5.998, 9.926, 4.941]]}}, "superlattice_before_relaxing": {"cell_A": [[7.992, 0.0, 0.0], [0.0, 11.302, 0.0], [0.0, 0.0, 31.773]], "symbols": ["Al", "Sb", "Al", "As", "Ga", "P", "Ga", "As", "Al", "P", "Al", "P", "Al", "Sb", "Al", "As", "Al", "As", "Ga", "P", "Ga", "As", "Ga", "As", "Al", "As", "Al", "P", "Al", "As", "Ga", "P", "Al", "Sb", "Al", "As", "Ga", "P", "Ga", "As", "Al", "P", "Al", "P", "Al", "Sb", "Al", "As", "Al", "As", "Ga", "P", "Ga", "As", "Ga", "As", "Al", "As", "Al", "P", "Al", "As", "Ga", "P", "Zn", "Se", "Zn", "S", "Zn", "Se", "Zn", "Se", "Zn", "S", "Zn", "Se", "Zn", "Se", "Zn", "Se", "Zn", "S", "Zn", "S", "Zn", "Se", "Zn", "S", "Zn", "Te", "Zn", "Te", "Zn", "Se", "Zn", "Se", "Zn", "Se", "Zn", "S", "Zn", "Se", "Zn", "Se", "Zn", "S", "Zn", "Se", "Zn", "Se", "Zn", "Se", "Zn", "S", "Zn", "S", "Zn", "Se", "Zn", "S", "Zn", "Te", "Zn", "Te", "Zn", "Se", "Zn", "Se"], "positions_A": [[7.985, 11.185, 0.864], [7.979, 1.392, 2.979], [2.112, 2.868, 2.995], [2.013, 4.245, 0.99], [7.935, 11.248, 5.114], [7.974, 1.384, 7.001], [1.95, 2.765, 6.981], [2.017, 4.244, 4.996], [7.934, 5.581, 1.13], [7.974, 7.093, 2.969], [1.955, 8.472, 2.943], [2.016, 9.898, 1.008], [7.988, 5.629, 4.838], [7.979, 7.083, 6.986], [2.107, 8.572, 7.032], [2.012, 9.894, 4.981], [4.004, 11.239, 1.006], [4.009, 1.382, 2.969], [5.893, 2.896, 2.947], [5.974, 4.233, 0.997], [4.049, 11.293, 4.968], [4.009, 1.388, 6.992], [6.037, 2.812, 7.024], [5.976, 4.241, 4.988], [4.049, 5.638, 0.984], [4.01, 7.09, 2.979], [6.033, 8.521, 2.99], [5.978, 9.889, 0.996], [4.0, 5.689, 5.003], [4.008, 7.085, 6.997], [5.899, 8.597, 6.976], [5.977, 9.892, 4.988], [7.985, 11.185, 8.84], [7.979, 1.392, 10.955], [2.112, 2.868, 10.971], [2.013, 4.245, 8.966], [7.935, 11.248, 13.089], [7.974, 1.384, 14.976], [1.95, 2.765, 14.957], [2.017, 4.244, 12.972], [7.934, 5.581, 9.105], [7.974, 7.093, 10.945], [1.955, 8.472, 10.919], [2.016, 9.898, 8.984], [7.988, 5.629, 12.814], [7.979, 7.083, 14.962], [2.107, 8.572, 15.008], [2.012, 9.894, 12.957], [4.004, 11.239, 8.982], [4.009, 1.382, 10.944], [5.893, 2.896, 10.923], [5.974, 4.233, 8.972], [4.049, 11.293, 12.944], [4.009, 1.388, 14.968], [6.037, 2.812, 15.0], [5.976, 4.241, 12.964], [4.049, 5.638, 8.96], [4.01, 7.09, 10.954], [6.033, 8.521, 10.966], [5.978, 9.889, 8.972], [4.0, 5.689, 12.978], [4.008, 7.085, 14.973], [5.899, 8.597, 14.951], [5.977, 9.892, 12.964], [0.081, 0.118, 16.934], [0.005, 1.506, 18.929], [2.061, 2.851, 18.868], [1.977, 4.22, 16.949], [0.0, 0.049, 20.902], [7.989, 1.498, 22.862], [1.978, 2.89, 22.932], [1.98, 4.212, 20.893], [7.985, 5.575, 17.0], [0.015, 6.976, 18.922], [1.847, 8.468, 18.92], [1.991, 9.92, 16.942], [7.947, 5.599, 20.834], [0.006, 6.984, 22.869], [1.993, 8.456, 22.866], [1.986, 9.924, 20.89], [3.917, 0.147, 17.012], [3.994, 1.508, 18.925], [5.94, 2.879, 18.912], [6.013, 4.213, 16.946], [3.987, 0.081, 20.821], [3.993, 1.497, 22.864], [6.01, 2.926, 22.878], [6.021, 4.206, 20.889], [4.0, 5.449, 16.864], [3.988, 7.0, 18.921], [6.156, 8.393, 19.001], [5.999, 9.919, 16.942], [4.056, 5.475, 20.977], [3.979, 6.983, 22.873], [5.984, 8.379, 22.79], [5.998, 9.926, 20.892], [0.081, 0.118, 24.845], [0.005, 1.506, 26.84], [2.061, 2.851, 26.779], [1.977, 4.22, 24.86], [0.0, 0.049, 28.813], [7.989, 1.498, 30.773], [1.978, 2.89, 30.843], [1.98, 4.212, 28.804], [7.985, 5.575, 24.911], [0.015, 6.976, 26.833], [1.847, 8.468, 26.831], [1.991, 9.92, 24.853], [7.947, 5.599, 28.745], [0.006, 6.984, 30.78], [1.993, 8.456, 30.777], [1.986, 9.924, 28.801], [3.917, 0.147, 24.923], [3.994, 1.508, 26.836], [5.94, 2.879, 26.823], [6.013, 4.213, 24.857], [3.987, 0.081, 28.732], [3.993, 1.497, 30.775], [6.01, 2.926, 30.789], [6.021, 4.206, 28.799], [4.0, 5.449, 24.775], [3.988, 7.0, 26.832], [6.156, 8.393, 26.912], [5.999, 9.919, 24.853], [4.056, 5.475, 28.888], [3.979, 6.983, 30.784], [5.984, 8.379, 30.701], [5.998, 9.926, 28.803]]}, "superlattice_after_relaxing": {"cell_A": [[7.992, 0.0, 0.0], [0.0, 11.302, 0.0], [0.0, 0.0, 31.773]], "symbols": ["Al", "Sb", "Al", "As", "Ga", "P", "Ga", "As", "Al", "P", "Al", "P", "Al", "Sb", "Al", "As", "Al", "As", "Ga", "P", "Ga", "As", "Ga", "As", "Al", "As", "Al", "P", "Al", "As", "Ga", "P", "Al", "Sb", "Al", "As", "Ga", "P", "Ga", "As", "Al", "P", "Al", "P", "Al", "Sb", "Al", "As", "Al", "As", "Ga", "P", "Ga", "As", "Ga", "As", "Al", "As", "Al", "P", "Al", "As", "Ga", "P", "Zn", "Se", "Zn", "S", "Zn", "Se", "Zn", "Se", "Zn", "S", "Zn", "Se", "Zn", "Se", "Zn", "Se", "Zn", "S", "Zn", "S", "Zn", "Se", "Zn", "S", "Zn", "Te", "Zn", "Te", "Zn", "Se", "Zn", "Se", "Zn", "Se", "Zn", "S", "Zn", "Se", "Zn", "Se", "Zn", "S", "Zn", "Se", "Zn", "Se", "Zn", "Se", "Zn", "S", "Zn", "S", "Zn", "Se", "Zn", "S", "Zn", "Te", "Zn", "Te", "Zn", "Se", "Zn", "Se"], "positions_A": [[7.982, 11.139, 0.934], [7.985, 1.466, 2.956], [2.107, 2.961, 2.974], [1.999, 4.356, 0.995], [7.934, 11.336, 5.104], [7.974, 1.469, 6.99], [1.948, 2.846, 6.975], [2.016, 4.308, 4.989], [7.938, 5.704, 1.042], [7.972, 7.173, 2.918], [1.952, 8.548, 2.953], [2.007, 9.884, 0.984], [7.988, 5.688, 4.784], [7.981, 7.147, 6.941], [2.105, 8.646, 7.015], [2.011, 9.982, 4.976], [3.996, 11.22, 1.0], [4.005, 1.459, 2.903], [5.902, 2.981, 2.902], [5.979, 4.357, 0.976], [4.047, 11.386, 4.935], [4.008, 1.472, 6.97], [6.038, 2.893, 7.011], [5.974, 4.303, 4.964], [4.036, 5.694, 1.051], [4.005, 7.176, 3.002], [6.031, 8.59, 3.033], [5.975, 9.889, 1.043], [3.997, 5.749, 4.995], [4.006, 7.157, 6.977], [5.9, 8.667, 6.961], [5.975, 9.981, 4.996], [7.986, 11.262, 8.819], [7.977, 1.448, 10.947], [2.113, 2.921, 10.95], [2.014, 4.318, 8.961], [7.944, 11.318, 13.099], [8.004, 1.515, 14.938], [1.957, 2.855, 14.855], [2.021, 4.347, 12.911], [7.937, 5.66, 9.081], [7.975, 7.183, 10.918], [1.956, 8.556, 10.896], [2.015, 9.977, 8.963], [7.999, 5.725, 12.794], [8.008, 7.042, 15.027], [2.095, 8.58, 14.966], [2.012, 9.955, 12.958], [4.004, 11.316, 8.956], [4.015, 1.439, 10.938], [5.896, 2.965, 10.909], [5.975, 4.311, 8.961], [4.045, 11.362, 12.961], [3.991, 1.493, 14.964], [6.042, 2.84, 14.896], [5.975, 4.35, 12.931], [4.048, 5.713, 8.936], [4.015, 7.187, 10.904], [6.038, 8.611, 10.912], [5.979, 9.972, 8.935], [3.99, 5.786, 12.912], [3.971, 7.064, 14.953], [5.904, 8.486, 14.754], [5.984, 9.956, 12.917], [0.081, 0.204, 16.833], [0.013, 1.435, 18.944], [2.074, 2.771, 18.868], [2.001, 4.106, 16.907], [0.004, -0.038, 20.903], [7.996, 1.412, 22.871], [1.984, 2.815, 22.934], [1.99, 4.147, 20.894], [7.98, 5.468, 17.05], [0.016, 6.887, 18.981], [1.854, 8.366, 18.924], [1.998, 9.944, 16.994], [7.951, 5.529, 20.89], [0.002, 6.913, 22.915], [1.993, 8.374, 22.882], [1.988, 9.829, 20.897], [3.931, 0.198, 17.005], [4.0, 1.438, 18.992], [5.941, 2.79, 18.945], [5.998, 4.094, 16.952], [3.987, -0.013, 20.853], [3.993, 1.408, 22.89], [6.011, 2.837, 22.891], [6.026, 4.135, 20.913], [4.013, 5.427, 16.748], [4.001, 6.907, 18.884], [6.166, 8.315, 18.959], [6.008, 9.944, 16.942], [4.069, 5.419, 20.973], [3.982, 6.908, 22.889], [5.981, 8.312, 22.807], [6.002, 9.833, 20.883], [0.079, 0.037, 24.861], [0.003, 1.443, 26.847], [2.059, 2.793, 26.795], [1.976, 4.146, 24.868], [-0.017, -0.033, 28.79], [7.959, 1.359, 30.807], [1.984, 2.796, 30.925], [1.979, 4.11, 28.853], [7.976, 5.489, 24.937], [0.008, 6.882, 26.869], [1.843, 8.373, 26.853], [1.988, 9.831, 24.875], [7.939, 5.509, 28.781], [-0.029, 7.022, 30.755], [1.992, 8.495, 30.887], [1.973, 9.847, 28.805], [3.916, 0.06, 24.944], [3.986, 1.435, 26.85], [5.931, 2.805, 26.837], [6.006, 4.132, 24.87], [3.983, -0.02, 28.713], [4.016, 1.357, 30.786], [5.998, 2.92, 30.894], [6.021, 4.104, 28.829], [3.999, 5.38, 24.8], [3.981, 6.898, 26.887], [6.147, 8.3, 26.972], [5.999, 9.828, 24.898], [4.065, 5.384, 28.962], [4.006, 7.021, 30.803], [5.976, 8.521, 30.946], [5.991, 9.845, 28.859]]}, "run_times": ["r²SCAN+rVV10 relaxation of a strained layer in VASP, 2 runs (32 atoms): 1,483 to 3,433 s each on 16 vCPUs (AMD EPYC).", "r²SCAN and HSE06 levels of a strained layer in VASP, 2 runs (32 atoms): 1,455 to 2,650 s each on 16 vCPUs (AMD EPYC, Intel Xeon).", "r²SCAN levels of a strained layer, without and with spin–orbit coupling, in VASP, 2 runs (32 atoms): 618 to 1,177 s each on 16 vCPUs (AMD EPYC).", "r²SCAN relaxation of the superlattice in VASP (128 atoms): 2,758 s on 60 vCPUs (AMD EPYC)."]}